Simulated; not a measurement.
{"formula": "MnNbO4", "space_group": "C2/m", "property": "surface energy and band edges", "of": {"face": "(1 0 0)", "termination": "O, with Nb at 1.89 Å beneath it as cut"}, "method": {"name": "r²SCAN+U (U = 1.7 eV on Mn) on a slab", "program": "dft", "known_error": "Magnets with a gap are untested, and on ten faces of other crystals ionisation energies were on average 0.8 eV too low in r²SCAN and 0.4 eV off in HSE06, and up to 1.7 and 1.1 too low. No slab in those tests had a U."}, "notes": ["The slab was started in the crystal's magnetic order, and no other was tried at the face.", "The moments are sizes, for each element's outermost atoms, however deep those lie. Each is within a sphere whose radius is about 0.4 of its atom's shortest bond, so a change in that bond at the face changes the value by that alone.", "The cut isn't flat, but goes round some atoms.", "The cut breaks 7.5 Mn–O (1.89 Å) and 7.5 Nb–O (2.40 Å) bonds per nm², for the two new faces together.", "The slab is bare and stoichiometric. A learned potential (PET-OMat) chose its cut and starting positions, from which r²SCAN+U relaxed it, with its middle held. A reconstruction may have been missed.", "The remaining notes are on the crystal's structure and ground state.", "In our tests on oxides, the gap in r²SCAN with a U missed measured ones by 0.5 eV on average, and was about as often too wide as too narrow.", "r²SCAN+U can choose the wrong magnetic order, or give one to a crystal that really has none."], "caution": "Some of these results are doubtful; see the notes after them.", "values": {"surface_energy_J_per_m2": 0.82, "ionisation_energy_eV": 8.13, "electron_affinity_eV": 7.5, "gap_at_face_eV": 0.63, "tensile_surface_stress_averaged_over_directions_N_per_m": 1.5, "outer_atoms_move_out_from_slab_middle_A": {"O": -0.34}, "moment_within_spheres_of_topmost_atoms_μB": {"Mn": 3.26}, "their_moment_within_spheres_in_the_crystal_μB": {"Mn": 3.33}}, "structure": {"cell": {"a": 12.058, "b": 3.858, "c": 6.93, "beta": 106.65}, "sites": [["Mn", "4i", 0.2007, 0, 0.3075], ["Nb", "4i", 0.105, 0, 0.7319], ["O", "4i", 0.0584, 0, 0.3711], ["O", "4i", 0.1314, 0, 0.9955], ["O", "4i", 0.266, 0, 0.6647], ["O", "4i", 0.36, 0, 0.2982]], "relaxed_in": "r²SCAN+U (U = 1.7 eV on Mn)", "starting_structure": "a calculated one from the Alexandria database", "slab": {"atoms": 72, "thickness_A": 17.3, "surface_cell": {"a": 3.86, "b": 13.86, "gamma": 90.0}}}, "ground_state": {"method": "r²SCAN+U", "program": "dft", "energy_above_hull_meV_per_atom": 27, "magnetic_order": "antiferromagnetic"}, "notes_on_the_results": {"notes": ["A calculation of the band edges in HSE06 failed.", "In the slab's middle, the orbitals that have a U started from the crystal's own filling. Near its faces they went on from a thinner slab's, which had started from that too. The free atoms were slightly shaken. Some or all of the outer Mn ions ended in another filling than the crystal's. The outer ions' other fillings weren't searched, and one may lie lower.", "Another cut of this face gives 0.82 J/m².", "The remaining notes are on the crystal's structure and ground state.", "Another structure of this formula, one built by analogy in space group Cmmm, lies 7 meV per atom below the crystal."]}, "run_times": {"this_property": ["The learned potential PET-OMat, first guess at the structure, which DFT may not use (24 atoms): 11 s on 4 vCPUs (AMD EPYC).", "The learned potential PET-OMat, screening and relaxations of candidate slabs, 4 runs: from 10 s (at most 96 atoms) to 7.1 min (at most 96 atoms, 13 faces) on 16 vCPUs, summing to 12 min.", "r²SCAN+U relaxation in a fixed cell, 11 runs (spin-polarised): from 1.7 min (48 atoms, 12 k-points, cell with vacuum, 6 steps) to 8.6 min (72 atoms, 12 k-points, cell with vacuum, 6 steps) on 16 vCPUs, summing to 45 min.", "r²SCAN+U single point, 14 runs (spin-polarised): from 16 s (48 atoms, 10 k-points, cell with vacuum) to 13 min (216 atoms, 9 k-points, cell with vacuum) on 16 vCPUs, summing to 45 min.", "r²SCAN+U single point with band energies, 6 runs (spin-polarised): from 6 s (24 atoms, 36 k-points, bands at 1 k-point) to 31 min (216 atoms, 9 k-points, bands at 14 k-points, cell with vacuum) on 16 vCPUs, summing to 47 min.", "HSE06 single point with band energies (24 atoms, 36 k-points, bands at 3 k-points, spin-polarised): 2.2 min on 16 vCPUs (Intel Xeon).", "HSE06 single point, unfinished, 3 runs (48 atoms, 10 k-points, spin-polarised, cell with vacuum): 6.7 to 10 h each on 16 vCPUs (Intel Xeon), summing to 27 h.", "Together these used 467 vCPU-hours.", "These runs were for 4 cuts of its faces together."]}}